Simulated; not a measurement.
{"formula": "ScMgRhPd", "space_group": "F-43m", "property": "plasma frequency and Fermi velocity", "method": {"name": "r²SCAN", "program": "The DFT code and BoltzTraP2 26.3.1", "known_error": "In our tests on 28 metals, its plasma frequencies missed the measured ones by 13% in the median and were mostly too high, most of all in the magnets Fe and FeSn, at 1.7 and 2.6 times the measured."}, "notes": ["BoltzTraP2 interpolated the bands from 680 irreducible k-points. The sums over the Fermi surface are at 300 K, without spin–orbit coupling. The plasma frequency is Drude's, unscreened. All electrons are taken to have one mean free path λ, which isn't calculated. Correlations that make electrons heavier are left out."], "values": {"plasma_frequency_eV": 4.24, "rms_fermi_velocity_1e5_m_per_s": 4.68, "resistivity_times_mean_free_path_1e-16_ohm_m2": 14.2}, "structure": {"cell": {"a": 6.366}, "sites": [["Sc", "4a", 0, 0, 0], ["Mg", "4b", 0.5, 0.5, 0.5], ["Rh", "4c", 0.25, 0.25, 0.25], ["Pd", "4d", 0.75, 0.75, 0.75]], "relaxed_in": "r²SCAN", "starting_structure": "a calculated one from the Alexandria database"}, "ground_state": {"method": "r²SCAN", "program": "dft", "energy_above_hull_meV_per_atom": 52, "magnetic_order": "none"}, "notes_on_the_results": {"notes": ["On their own k-mesh, these sums have 0.51 states per eV and atom at the Fermi level."]}, "run_times": {"this_property": ["r²SCAN single point with band energies, 7 runs (4 atoms, 9×9×9 k-mesh): from 6 s (bands at 47 k-points) to 21 s (bands at 320 k-points) on 4 vCPUs (AMD EPYC), summing to 98 s.", "BoltzTraP2, band interpolation and Boltzmann transport, 4 runs (4 atoms, 3 bands): from 8 s (120 irreducible k-points) to 19 s (680 irreducible k-points) on 4 vCPUs (Intel Xeon), summing to 52 s.", "Together these used 10 vCPU-minutes."]}}